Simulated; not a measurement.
{"formula": "MgMnO(PO4)", "space_group": "Cc", "property": "refractive index and optical absorption", "method": {"name": "r²SCAN+U by independent particles, moved to HSE06's gap, without excitons, local fields, phonons or spin–orbit coupling", "program": "dft", "known_error": "We have no test on magnets, and in our tests on 54 other crystals with direct gaps over 1.2 eV, it missed the refractive index measured below the gap by 3% on average."}, "notes": ["The onsets share the error of HSE06's gap. In our tests on 44 magnetic insulators of 3d metals, HSE06 missed the measured gap, mostly an edge of absorption, by 0.7 eV on average, and was usually too wide.", "The remaining notes are on the crystal's structure and ground state.", "In our tests on oxides, the gap in r²SCAN with a U missed measured ones by 0.5 eV on average, and was about as often too wide as too narrow.", "r²SCAN+U can choose the wrong magnetic order, or give one to a crystal that really has none."], "caution": "Some of these results are doubtful; see the notes after them.", "values": {"refractive_index_at_long_wavelengths": 1.81, "electronic_permittivity": 3.29, "refractive_index_at_589_nm": 1.86, "refractive_index_at_589_nm_by_polarisation": {"along b": 1.75, "nearly perpendicular to the bc plane": 1.78, "at 4° from c": 2.03}, "birefringence_at_long_wavelengths": 0.225, "birefringence_at_589_nm": 0.275, "abbe_number": 23, "onset_of_direct_absorption_at_1_per_μm_eV": 3.62, "onset_above_band_gap_eV": 0.63, "onset_of_direct_absorption_at_10_per_μm_eV": 4.28, "direct_absorption_at_589_nm_per_μm": 0, "efficiency_of_an_ideal_solar_cell_0.5_μm_thick_by_direct_absorption_percent": 0.8}, "structure": {"cell": {"a": 6.769, "b": 8.294, "c": 6.79, "beta": 113.69}, "sites": [["Mg", "4a", 0, 0.1823, 0], ["Mn", "4a", 0.0647, 0.4911, 0.7987], ["P", "4a", 0.0826, 0.1451, 0.5565], ["O", "4a", 0.0214, 0.2373, 0.7187], ["O", "4a", 0.0715, 0.4114, 0.0563], ["O", "4a", 0.1754, 0.2641, 0.4417], ["O", "4a", 0.2388, 0.0045, 0.668], ["O", "4a", 0.3898, 0.4501, 0.8932]], "relaxed_in": "r²SCAN+U (U = 1.7 eV on Mn)", "starting_structure": "a calculated one from the Materials Project"}, "ground_state": {"method": "r²SCAN+U", "program": "dft", "energy_above_hull_meV_per_atom": 46, "magnetic_order": "antiferromagnetic"}, "notes_on_the_results": {"notes": ["Every transition is moved up by 1.51 eV, which makes the least direct gap 3.00 eV, as in HSE06. That is also its band gap.", "The transition across r²SCAN+U's least direct gap is forbidden or nearly so: its Kane energy 2|p|²/m is under 0.01 eV. No transition at that point up to 3.0 eV higher has a mean Kane energy of 1 eV.", "Direct absorption that is under 1 per μm, but can still matter in a thick piece, begins at the least direct gap of 3.00 eV.", "Some polarisation reaches 1 per μm at 3.61 eV, and at 4.56 eV all of them do, a spread of 0.95 eV. The first polarisation lies at 46° from a and the last along b, 90° apart.", "Up to 10 eV, the mean ε₂, smoothed, has peaks of 0.31 at 3.7 eV, 3.0 at 4.5 eV, 1.6 at 6.3 eV and 2.0 at 7.5 eV.", "Sunlight (AM1.5G) offers 1.9 mA/cm² above the band gap of 2.99 eV, of which a film 500 nm thick on a mirror, with no reflection at its front, absorbs 0.3. With only the radiative loss of a perfect absorber with that gap, a film's efficiency would be 0.8%. That is as uncertain as the absorption near the edge.", "The shift exceeds the gap that it corrects, so the strength of the absorption near the edge is uncertain. Where that absorption is strong, the index is uncertain too, even at long wavelengths. In a magnet one shift for all transitions is crude, and those within an ion's own shell, which colour many such crystals, are missing."]}, "run_times": {"this_property": ["HSE06 single point with band energies (32 atoms, 3×3×3 k-mesh, bands at 6 k-points, spin-polarised): 2.5 min on 16 vCPUs (AMD EPYC).", "r²SCAN+U single point with independent-particle optics, 2 runs (32 atoms, 150 k-points, spin-polarised): 2.4 min (1 k-point for the optics, 60 empty bands) and 80 min (102 empty bands) on 16 vCPUs (AMD EPYC).", "Together these used 23 vCPU-hours."]}}